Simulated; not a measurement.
{"formula": "FeTiRuO6", "space_group": "P-31c", "property": "band gap", "method": {"name": "HSE06, without phonons or spin–orbit coupling", "program": "dft", "known_error": "In our tests on 44 magnetic insulators of 3d metals, HSE06 missed the measured gap, mostly an edge of absorption, by 0.7 eV on average, and was usually too wide."}, "notes": ["The least direct gap is taken within one spin.", "HSE06's band edges were sought on its k-mesh, at points where the ground state's bands lie at or near their edges, and where its own levels pointed to a narrower gap. So a place that symmetry doesn't fix is usually taken from those bands, and is only rough.", "An atomic sphere holds only a third to three quarters of a 4d or 5d ion's spin.", "Coordinates of k are in the reciprocal axes of the conventional cell.", "The remaining notes are on the crystal's structure and ground state.", "r²SCAN+U can choose the wrong magnetic order, or give one to a crystal that really has none."], "caution": "Some of these results are doubtful; see the notes after them.", "values": {"band_gap_eV": 1.97, "gap_type": "between opposite spins", "valence_top_at": "near k = (0.44, −0.22, 0.47)", "conduction_bottom_at": "M", "least_direct_gap_eV": 2.36, "least_direct_gap_at": "M", "sizes_of_the_largest_moments_within_atomic_spheres_μB": {"Fe": 4.05, "Ru": 1.55}}, "structure": {"cell": {"a": 4.961, "c": 8.775}, "sites": [["Fe", "2b", 0, 0, 0], ["Ti", "2c", "1/3", "2/3", 0.25], ["Ru", "2d", "2/3", "1/3", 0.25], ["O", "12i", -0.0012, 0.3397, 0.1294]], "relaxed_in": "r²SCAN+U (U = 2.5 eV on Fe and 1.4 eV on Ti)", "starting_structure": "a calculated one from the Alexandria database"}, "ground_state": {"method": "r²SCAN+U", "program": "dft", "energy_above_hull_meV_per_atom": 46, "band_gap_eV": 0.78, "magnetic_order": "ferrimagnetic"}, "notes_on_the_results": {"notes": ["The valence top is in the minority spin, and the conduction bottom in the other.", "HSE06 can hold up moments and open a false gap in a compound of a 4d or 5d metal that is really a metal, as many ruthenates and molybdates are.", "The remaining notes are on the crystal's structure and ground state.", "The ground state leaves out spin–orbit coupling, which is strong on Ru, and can change or remove the moments, and with them the order and any gap."]}, "run_times": {"this_property": ["HSE06 single point with band energies (18 atoms, 48 k-points, bands at 4 k-points, spin-polarised): 44 s on 16 vCPUs (AMD EPYC)."]}}